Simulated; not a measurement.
{"formula": "K3NdSi2O7", "space_group": "P6_3/mcm", "property": "band gap", "method": {"name": "HSE06, without phonons or spin–orbit coupling", "program": "our DFT code", "known_error": "In our tests on crystals other than halides to which it gave 4 to 6 eV, HSE06 missed 14 measured band gaps by 0.4 eV on average, nearly always too narrow, and 28 edges of absorption by as much, either way."}, "notes": ["Real 4f levels can lie within the gap, and absorb light below it.", "The remaining notes are on the crystal's structure and ground state.", "Nd is calculated as trivalent, with its 4f electrons held in the core, so their moment and levels are left out. Its PAW file is pslibrary's, regenerated with an added f projector that was set by agreement with VASP."], "caution": "The crystal's structure or ground state is in some doubt; see the notes after the results.", "structure": {"cell": {"a": 10.074, "c": 14.613}, "sites": [["K", "2b", 0, 0, 0], ["K", "4c", "1/3", "2/3", 0.25], ["K", "12k", 0.33, 0, 0.088], ["Nd", "2a", 0, 0, 0.25], ["Nd", "4d", "1/3", "2/3", 0], ["Si", "12k", 0.3398, 0, 0.6438], ["O", "6g", 0.6, 0, 0.25], ["O", "12k", 0.1789, 0, 0.6441], ["O", "24l", 0.1525, 0.4739, 0.5946]], "relaxed_in": "r²SCAN", "starting_structure": "a calculated one from the Materials Project"}, "values": {"band_gap_eV": 5.12, "gap_type": "direct", "valence_top_at": "Γ", "conduction_bottom_at": "Γ", "least_direct_gap_eV": 5.12}, "ground_state": {"method": "r²SCAN", "program": "our DFT code", "energy_above_hull_meV_per_atom": 0, "band_gap_eV": 4.1, "magnetic_order_without_4f_moments": "none"}, "notes_on_the_results": {"notes": ["The remaining notes are on the crystal's structure and ground state.", "Learned potentials relaxed some other structures of this formula and put them higher, and DFT didn't calculate them, so one may still be lower."]}, "run_times": {"this_property": ["Our DFT code, HSE06 single point with band energies (78 atoms, 2×2×2 k-mesh, bands at 1 k-point): 13 min on 32 vCPUs (AMD EPYC)."]}}